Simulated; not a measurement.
{"formula": "SrCa2O3", "space_group": "P-3m1", "property": "relaxed structure and formation energy", "method": {"name": "r²SCAN", "program": "dft", "known_error": "On oxides and halides in our tests, it missed measured formation enthalpies by 0.07 eV per atom and volumes by 1% on average. Its competing phases and elements may have used one too. Put on one zero, their energies agreed within 0.13 meV per atom in nine of ten, but about one magnetic run in fifty ended in another state."}, "notes": ["A learned potential took the relaxation's first steps, and DFT finished it. No distortion of lower symmetry was looked for, except any that an order of spins or orbitals brings, so the crystal may be unstable against one.", "The hull is built from a list of measured and predicted phases of these elements, in the same method. Most of those were relaxed by a learned potential and then loosely by DFT, which in a few left the potential's cell as it was.", "A label such as O1 counts that element's sites, in the structure's order.", "The formation energy is relative to fcc Sr (ferromagnetic in r²SCAN, unlike the real metal; the moments lower that metal by about 8 meV per Sr atom), fcc Ca and O₂ molecules.", "Our list of phases has no other structure of this formula, so none was compared.", "The gap in r²SCAN is typically 20 to 30% too narrow, by our tests."], "structure": {"cell": {"a": 3.474, "c": 8.536}, "sites": [["Sr", "1a", 0, 0, 0], ["Ca", "2d", "1/3", "2/3", 0.3401], ["O", "1b", 0, 0, 0.5], ["O", "2d", "1/3", "2/3", 0.8198]], "relaxed_in": "r²SCAN", "before_relaxation": {"source": "a calculated one from the Open Quantum Materials Database", "space_group": "P-3m1", "cell": {"a": 3.461, "c": 8.502}, "sites": [["Sr", "1a", 0, 0, 0], ["Ca", "2d", "1/3", "2/3", 0.3403], ["O", "1b", 0, 0, 0.5], ["O", "2d", "1/3", "2/3", 0.8192]]}}, "values": {"formation_energy_eV_per_atom": -3.113, "energy_above_hull_meV_per_atom": 25, "cohesive_energy_eV_per_atom": 5.53, "band_gap_eV": 3.95, "gap_is_direct": false, "least_direct_gap_eV": 4.22, "density_g_per_cm3": 4.02, "volume_Å3_per_atom": 14.87, "magnetic_order": "none", "dimensions_of_bonding": 3, "is_polar": false, "nearest_neighbours_Å": {"Ca–O": 2.43, "Sr–O": 2.53}, "neighbours": {"Sr": "6 O at 2.53 Å [SrO₆ octahedron, angles 87 to 93°]", "Ca": "6 O at 2.43 Å [CaO₆ octahedron]", "O1": "6 Ca at 2.43 Å", "O2": "3 Ca at 2.43 Å and 3 Sr at 2.53 Å"}, "shortest_distances_of_other_pairs_Å": {"Ca–Ca": 3.39, "Sr–Sr": 3.47, "Sr–Ca": 3.53}, "lowest_mixture_of_other_formulas": [{"formula": "CaO", "space_group": "Fm-3m", "share_of_atoms": 0.667, "formation_energy_eV_per_atom": -3.219, "structure_is_from": "the Materials Project"}, {"formula": "SrO", "space_group": "Fm-3m", "share_of_atoms": 0.333, "formation_energy_eV_per_atom": -2.976, "structure_is_from": "the Materials Project"}], "energy_above_that_mixture_meV_per_atom": 25}, "notes_on_the_results": {"notes": ["Through its 6 O, Sr shares edges with 6 Sr and 6 Ca, and corners with 6 Ca. Through its 6 O, Ca shares edges with 3 Sr and 9 Ca, and corners with 3 Sr and 3 Ca (Ca–O–Ca 180°).", "The relaxed crystal is itself among the listed phases, one from OQMD.", "No moments survive from a start with parallel spins.", "The band gap is indirect, from Γ to M. The least direct gap lies at M."]}, "run_times": {"relaxation_and_ground_state": ["The learned potential PET-MAD, first guess at the structure, which DFT may not use (6 atoms): 12 s on 4 vCPUs (AMD EPYC).", "r²SCAN single point, 2 runs (6 atoms): 4 s (540 k-points) and 6 s (144 k-points, spin-polarised) on 4 vCPUs.", "r²SCAN relaxation (6 atoms, 144 k-points, 5 steps): 5 s on 4 vCPUs (Intel Xeon 6975P-C).", "r²SCAN single point with band energies, 2 runs (6 atoms, 144 k-points): 4 s (bands at 8 k-points) and 5 s (bands at 69 k-points) on 4 vCPUs (Intel Xeon 6975P-C).", "Together these used 2.4 vCPU-minutes."]}}